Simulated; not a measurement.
{"material": "NbCr₂ on α-Ga₂O₃(0001)", "family": "contacts to zinc oxide and gallium oxide", "design": {"semiconductor": "alpha-Ga2O3", "face": "(0001)", "contact": "NbCr2"}, "name": "NbCr₂ on α-Ga₂O₃(0001)", "semiconductor": "alpha-Ga2O3", "semiconductor_face": "(0001)", "contact": "NbCr2", "contact_structure": "relaxed from COD 1524739", "contact_space_group": "Fd-3m", "spin": "none, so any magnetic order is left out", "terminating_element": null, "segregated_element": null, "method": "Periodic cells of alternating semiconductor and contact, each with two interfaces and its own orientation of the contact, which takes the strain. The learned potential PET-MAD chose each cell's endings and arrangement. Our DFT code then relaxed all but the semiconductor's middle in r²SCAN (PAW, 480 eV). A barrier joins r²SCAN's Fermi level to the bulk's HSE06 band edges through the electrostatic potential in that middle, with spin–orbit coupling in the valence edge. It and the interface energy are means of the cell's two interfaces. The interface energy is against the bulk semiconductor and the strained contact, whose strain energy is the learned potential's, at the chemical potentials given, which are in the middle of any range that is left free, and against the pure element for any added atoms. That with no reservoir has each cell at the potentials that favour it least, of those that the two crystals allow. A relaxation has settled once its forces are under 0.12 eV/Å and the next step promises under 0.03 eV, or once they are under 0.35 eV/Å and two steps have gained under 0.03 eV.", "check_against_measurements": {"summary": "This method failed its comparison with measurements on such contacts. Against published electron barriers of 28 contacts on ZnO and β-Ga₂O₃, it was 0.57 eV off (root mean square), and 0.28 eV too low on average. The difference between two contacts was 0.75 eV off, which is worse than the 0.25 eV of predicting none, as it makes barriers vary with the metal far more than measured ones do. Compounds and interface energies are unchecked. That comparison came before the search was made to favour stoichiometric faces, and a rerun of most of its cases was still worse than predicting none. The calculated gaps of ZnO and β-Ga₂O₃ are only 2.50 and 4.19 eV, against a measured 3.35 (as quoted in Allen's thesis, University of Canterbury, 2008) and 4.88 (as quoted by Mock et al., Physical Review B 96, 245205, 2017), so hole barriers are probably too low. So these values are this method's, and aren't known to be a real contact's.", "properties": {}}, "notes": ["every interface is clean and at 0 K; the search lets the outer 3 to 4 Å of each crystal mix, which for a reactive metal can take up most or all of the contact, as that may be only 11 Å thick", "the search is short and can miss the lowest arrangement, and the barriers have no image lowering or band bending", "the k-mesh is shifted to leave out the zone's centre, so states at a band's very edge aren't sampled; a negative barrier means that the Fermi level lies in the band, and its size is rough", "VASP supplied the band edges' small steps from the k-mesh to the true extrema, and the spin–orbit shift", "in choosing the cells, any more or less O than a stoichiometric face has was priced at whichever end of the semiconductor's range of chemical potentials favours it least"], "caution": "Some of these results are doubtful; see the notes after them.", "electron_barrier_eV": 0.39, "hole_barrier_eV": 4.24, "hse06_band_gap_eV": 4.62, "interface_energy_J_per_m2": -1.61, "interface_energy_with_no_reservoir_J_per_m2": 0.66, "values_are": "means over the cells", "cells_without_a_result": 0, "barrier_standard_error_eV": 0.77, "barrier_standard_error_is": "from the difference between a cell's two interfaces", "chemical_potentials_against_the_elements_eV": {"Ga": -2.59, "O": -1.72, "Nb": -0.04, "Cr": -0.02}, "cells": [{"contact_face": "(111)", "contact_strains_percent": [2.0, 2.0], "area_angstrom2": 43.0, "formula": "Cr26Ga35Nb16O60", "electron_barrier_eV": 0.17, "hole_barrier_eV": 4.45, "interface_energy_J_per_m2": -1.86, "rough_electron_barriers_at_the_semiconductors_upper_and_lower_faces_from_the_field_in_its_middle_eV": [-1.1, 1.45], "k_mesh": [6, 4, 1], "largest_force_eV_per_angstrom": 0.102, "relaxation_settled": true, "thickest_mixed_layer_angstrom": 0.0, "contact_atoms": 42, "contact_atoms_over_3.6_angstrom_from_the_semiconductors": 18, "structure_from_the_learned_potential": {"lattice_angstrom": [[4.984, 0.0, 0.0], [0.0, 8.633, 0.0], [0.044, 4.076, 35.07]], "species": ["Cr", "Cr", "Cr", "Cr", "Cr", "Cr", "Nb", "Nb", "Cr", "Cr", "Nb", "Nb", "O", "O", "O", "O", "O", "O", "Ga", "Ga", "Ga", "O", "O", "O", "O", "O", "O", "Ga", "Ga", "Ga", "Ga", "O", "O", "O", "O", "O", "O", "Ga", "Ga", "Ga", "Ga", "O", "O", "O", "O", "O", "O", "Ga", "Ga", "Ga", "Ga", "O", "O", "O", "O", "O", "O", "Ga", "Ga", "Ga", "Ga", "O", "O", "O", "O", "O", "O", "Ga", "Ga", "Ga", "Ga", "O", "O", "O", "O", "O", "O", "Ga", "Ga", "Ga", "Ga", "O", "O", "O", "O", "O", "O", "Ga", "Ga", "Ga", "Ga", "O", "O", "O", "O", "O", "O", "Ga", "Ga", "Ga", "Ga", "O", "O", "O", "O", "O", "O", "Nb", "Nb", "Cr", "Cr", "Nb", "Nb", "Cr", "Cr", "Cr", "Cr", "Cr", "Cr", "Nb", "Nb", "Cr", "Cr", "Nb", "Nb", "Cr", "Cr", "Cr", "Cr", "Cr", "Cr", "Nb", "Nb", "Cr", "Cr", "Nb", "Nb"], "cartesian_positions_angstrom": [[2.413, 1.658, -14.808], [1.17, 3.837, -14.814], [3.687, 3.831, -14.793], [1.161, 8.111, -14.729], [3.685, 8.137, -14.718], [4.901, 5.998, -14.732], [2.388, 6.01, -13.11], [4.916, 1.659, -13.08], [2.423, 0.181, -12.802], [4.878, 4.52, -12.74], [2.407, 3.176, -12.565], [4.884, 7.405, -12.23], [1.489, 4.655, -11.693], [1.566, 1.548, -11.601], [3.942, 5.839, -11.652], [3.928, 0.398, -11.528], [1.786, 7.395, -11.451], [4.238, 3.028, -11.462], [2.664, 1.334, -10.118], [2.498, 7.04, -9.654], [5.017, 3.097, -9.698], [1.786, 2.806, -9.175], [4.256, 7.227, -9.124], [1.81, 0.097, -8.995], [4.144, 1.533, -9.01], [1.558, 5.682, -8.97], [4.156, 4.48, -8.951], [0.021, 8.646, -8.143], [2.502, 4.314, -8.1], [4.989, 5.785, -7.78], [2.495, 1.414, -7.325], [0.766, 7.336, -6.804], [0.733, 1.342, -6.778], [0.985, 4.31, -6.778], [3.256, 2.994, -6.738], [3.297, 5.644, -6.746], [3.492, -0.021, -6.737], [0.012, 2.926, -5.879], [2.484, 7.151, -5.914], [4.979, -0.023, -5.282], [2.49, 4.34, -5.305], [1.743, 8.514, -4.53], [4.226, 1.565, -4.515], [1.523, 2.878, -4.511], [4.226, 4.189, -4.498], [1.724, 5.894, -4.505], [4.001, 7.186, -4.493], [2.492, 1.439, -3.657], [0.0, 5.755, -3.657], [0.0, 2.878, -3.064], [2.492, 7.194, -3.064], [0.757, 4.445, -2.24], [3.249, 2.75, -2.24], [0.979, 1.439, -2.24], [3.249, 0.128, -2.24], [0.757, 7.066, -2.24], [3.471, 5.755, -2.24], [2.492, 4.316, -1.417], [0.0, 0.0, -1.417], [2.492, 1.439, -0.823], [0.0, 5.755, -0.823], [4.228, 1.311, 0.0], [1.736, 3.006, 0.0], [4.005, 4.316, 0.0], [1.736, 5.627, 0.0], [4.228, 7.322, 0.0], [1.513, 8.633, 0.0], [0.0, 2.878, 0.823], [2.492, 7.194, 0.823], [2.492, 4.316, 1.417], [4.984, 8.633, 1.417], [3.249, 5.884, 2.24], [0.757, 4.188, 2.24], [3.471, 2.878, 2.24], [0.757, 1.567, 2.24], [3.249, 8.505, 2.24], [0.979, 7.194, 2.24], [0.0, 5.755, 3.064], [2.492, 1.439, 3.064], [0.0, 2.878, 3.657], [2.492, 7.194, 3.657], [1.728, 2.74, 4.534], [4.24, 4.442, 4.535], [1.511, 5.767, 4.535], [4.22, 7.057, 4.534], [1.748, 0.126, 4.535], [4.003, 1.451, 4.535], [2.492, 4.317, 5.233], [4.984, 8.633, 5.232], [0.001, 5.756, 5.923], [2.493, 1.439, 5.923], [0.944, 4.302, 6.794], [3.436, 8.619, 6.793], [0.765, 1.347, 6.796], [3.257, 5.664, 6.796], [0.788, 7.297, 6.796], [3.28, 2.981, 6.796], [2.495, 7.193, 7.716], [4.987, 2.877, 7.717], [0.001, -0.001, 7.978], [2.493, 4.315, 7.979], [1.816, 5.799, 9.122], [4.308, 1.482, 9.122], [1.553, 2.993, 9.126], [4.045, 7.309, 9.126], [4.118, 4.166, 9.126], [1.626, 8.482, 9.126], [-0.001, 5.763, 10.277], [2.492, 1.447, 10.277], [2.509, 4.337, 10.57], [0.019, 0.021, 10.569], [4.978, 2.878, 10.83], [2.487, 7.194, 10.829], [1.241, 0.683, 12.526], [3.733, 4.999, 12.527], [2.45, 2.861, 12.537], [4.942, 7.178, 12.535], [1.239, 5.047, 12.536], [3.731, 0.731, 12.536], [4.965, 2.86, 13.908], [2.472, 7.176, 13.905], [4.963, 5.734, 14.464], [2.471, 1.418, 14.464], [2.47, 4.297, 14.931], [4.962, 8.616, 14.927], [1.223, 6.454, 16.407], [3.719, 2.144, 16.414], [3.718, 6.452, 16.408], [1.225, 2.14, 16.413], [4.963, 4.293, 16.416], [2.471, 8.617, 16.41], [2.471, 4.296, 17.889], [4.964, 8.62, 17.875], [2.475, 7.175, 18.342], [4.965, 2.862, 18.381], [4.958, 5.726, 18.904], [2.472, 1.435, 18.901]]}, "structure_relaxed_in_r2scan": {"lattice_angstrom": [[4.984, 0.0, 0.0], [0.0, 8.633, 0.0], [0.093, 3.97, 34.906]], "species": ["Cr", "Cr", "Cr", "Cr", "Cr", "Cr", "Nb", "Nb", "Cr", "Cr", "Nb", "Nb", "O", "O", "O", "O", "O", "O", "Ga", "Ga", "Ga", "O", "O", "O", "O", "O", "O", "Ga", "Ga", "Ga", "Ga", "O", "O", "O", "O", "O", "O", "Ga", "Ga", "Ga", "Ga", "O", "O", "O", "O", "O", "O", "Ga", "Ga", "Ga", "Ga", "O", "O", "O", "O", "O", "O", "Ga", "Ga", "Ga", "Ga", "O", "O", "O", "O", "O", "O", "Ga", "Ga", "Ga", "Ga", "O", "O", "O", "O", "O", "O", "Ga", "Ga", "Ga", "Ga", "O", "O", "O", "O", "O", "O", "Ga", "Ga", "Ga", "Ga", "O", "O", "O", "O", "O", "O", "Ga", "Ga", "Ga", "Ga", "O", "O", "O", "O", "O", "O", "Nb", "Nb", "Cr", "Cr", "Nb", "Nb", "Cr", "Cr", "Cr", "Cr", "Cr", "Cr", "Nb", "Nb", "Cr", "Cr", "Nb", "Nb", "Cr", "Cr", "Cr", "Cr", "Cr", "Cr", "Nb", "Nb", "Cr", "Cr", "Nb", "Nb"], "cartesian_positions_angstrom": [[2.249, 1.789, -14.723], [1.042, 3.943, -14.731], [3.601, 3.953, -14.635], [1.072, 8.24, -14.655], [3.547, 8.251, -14.699], [4.715, 6.117, -14.671], [2.186, 6.071, -13.009], [4.72, 1.725, -12.983], [2.147, 0.2, -12.739], [4.614, 4.542, -12.644], [2.166, 3.243, -12.484], [4.673, 7.478, -12.37], [1.265, 4.71, -11.595], [1.34, 1.618, -11.471], [3.641, 6.023, -11.461], [3.714, 0.421, -11.491], [1.524, 7.427, -11.418], [4.016, 3.026, -11.347], [2.629, 1.326, -10.126], [2.578, 6.918, -9.816], [4.998, 3.051, -9.677], [1.771, 2.78, -9.084], [4.229, 7.184, -8.978], [1.841, 0.071, -8.961], [4.112, 1.506, -8.946], [1.607, 5.694, -8.905], [4.185, 4.437, -8.875], [0.067, 8.626, -8.153], [2.511, 4.304, -8.068], [5.004, 5.793, -7.782], [2.525, 1.39, -7.401], [0.776, 7.33, -6.742], [0.769, 1.324, -6.737], [1.0, 4.314, -6.722], [3.252, 2.966, -6.687], [3.315, 5.616, -6.675], [3.504, -0.009, -6.668], [0.022, 2.908, -5.889], [2.503, 7.153, -5.926], [4.991, -0.024, -5.296], [2.499, 4.336, -5.3], [1.738, 8.508, -4.474], [4.242, 1.562, -4.47], [1.523, 2.884, -4.467], [4.231, 4.177, -4.457], [1.736, 5.888, -4.463], [4.008, 7.193, -4.45], [2.492, 1.439, -3.657], [0.0, 5.755, -3.657], [0.0, 2.878, -3.064], [2.492, 7.194, -3.064], [0.757, 4.445, -2.24], [3.249, 2.75, -2.24], [0.979, 1.439, -2.24], [3.249, 0.128, -2.24], [0.757, 7.066, -2.24], [3.471, 5.755, -2.24], [2.492, 4.316, -1.417], [0.0, 0.0, -1.417], [2.492, 1.439, -0.823], [0.0, 5.755, -0.823], [4.228, 1.311, 0.0], [1.736, 3.006, 0.0], [4.005, 4.316, 0.0], [1.736, 5.627, 0.0], [4.228, 7.322, 0.0], [1.513, 8.633, 0.0], [0.0, 2.878, 0.823], [2.492, 7.194, 0.823], [2.492, 4.316, 1.417], [4.984, 8.633, 1.417], [3.249, 5.884, 2.24], [0.757, 4.188, 2.24], [3.471, 2.878, 2.24], [0.757, 1.567, 2.24], [3.249, 8.505, 2.24], [0.979, 7.194, 2.24], [0.0, 5.755, 3.064], [2.492, 1.439, 3.064], [0.0, 2.878, 3.657], [2.492, 7.194, 3.657], [1.739, 2.743, 4.494], [4.234, 4.444, 4.492], [1.511, 5.755, 4.49], [4.231, 7.06, 4.494], [1.742, 0.127, 4.493], [4.004, 1.438, 4.49], [2.495, 4.315, 5.253], [4.987, 8.632, 5.255], [0.008, 5.748, 5.922], [2.5, 1.431, 5.922], [0.964, 4.291, 6.74], [3.458, 8.609, 6.74], [0.763, 1.324, 6.738], [3.254, 5.64, 6.735], [0.798, 7.291, 6.753], [3.29, 2.974, 6.752], [2.514, 7.179, 7.712], [5.006, 2.862, 7.714], [0.007, -0.019, 7.984], [2.499, 4.299, 7.981], [1.866, 5.789, 9.089], [4.361, 1.472, 9.09], [1.542, 2.982, 9.064], [4.031, 7.295, 9.057], [4.15, 4.159, 9.053], [1.658, 8.476, 9.058], [0.051, 5.806, 10.256], [2.547, 1.492, 10.258], [2.689, 4.378, 10.556], [0.2, 0.061, 10.564], [4.981, 2.924, 10.813], [2.488, 7.237, 10.808], [1.126, 0.679, 12.419], [3.616, 4.992, 12.423], [2.38, 2.894, 12.485], [4.873, 7.207, 12.48], [1.166, 5.109, 12.502], [3.66, 0.791, 12.5], [4.883, 2.875, 13.847], [2.391, 7.191, 13.844], [4.867, 5.758, 14.425], [2.375, 1.441, 14.424], [2.37, 4.316, 14.858], [4.862, 8.632, 14.856], [1.141, 6.479, 16.341], [3.63, 2.159, 16.345], [3.633, 6.475, 16.35], [1.138, 2.158, 16.349], [4.882, 4.312, 16.343], [2.386, 8.628, 16.342], [2.398, 4.318, 17.822], [4.892, 8.637, 17.826], [2.407, 7.201, 18.276], [4.887, 2.89, 18.28], [4.891, 5.747, 18.838], [2.39, 1.436, 18.834]]}}, {"contact_face": "(111)", "contact_strains_percent": [2.0, 2.0], "area_angstrom2": 43.0, "formula": "Cr26Ga35Nb16O59", "electron_barrier_eV": 0.6, "hole_barrier_eV": 4.03, "interface_energy_J_per_m2": -1.36, "rough_electron_barriers_at_the_semiconductors_upper_and_lower_faces_from_the_field_in_its_middle_eV": [-0.26, 1.46], "depth_of_the_deepest_atom_whose_bonding_differs_from_the_bulks_angstrom": 3.7, "k_mesh": [6, 4, 1], "largest_force_eV_per_angstrom": 0.066, "relaxation_settled": true, "thickest_mixed_layer_angstrom": 0.0, "contact_atoms": 42, "contact_atoms_over_3.6_angstrom_from_the_semiconductors": 19, "structure_from_the_learned_potential": {"lattice_angstrom": [[4.984, 0.0, 0.0], [0.0, 8.633, 0.0], [-0.413, -2.423, 35.183]], "species": ["Cr", "Cr", "Cr", "Cr", "Cr", "Cr", "Nb", "Nb", "Cr", "Cr", "Nb", "Nb", "O", "O", "O", "O", "O", "O", "Ga", "Ga", "Ga", "O", "O", "O", "O", "O", "O", "Ga", "Ga", "Ga", "Ga", "O", "O", "O", "O", "O", "O", "Ga", "Ga", "Ga", "Ga", "O", "O", "O", "O", "O", "O", "Ga", "Ga", "Ga", "Ga", "O", "O", "O", "O", "O", "O", "Ga", "Ga", "Ga", "Ga", "O", "O", "O", "O", "O", "O", "Ga", "Ga", "Ga", "Ga", "O", "O", "O", "O", "O", "O", "Ga", "Ga", "Ga", "Ga", "O", "O", "O", "O", "O", "O", "Ga", "Ga", "Ga", "Ga", "O", "O", "O", "O", "O", "O", "Ga", "Ga", "Ga", "Ga", "O", "O", "O", "O", "O", "Nb", "Nb", "Cr", "Cr", "Nb", "Nb", "Cr", "Cr", "Cr", "Cr", "Cr", "Cr", "Nb", "Nb", "Cr", "Cr", "Nb", "Nb", "Cr", "Cr", "Cr", "Cr", "Cr", "Cr", "Nb", "Nb", "Cr", "Cr", "Nb", "Nb"], "cartesian_positions_angstrom": [[2.525, 8.561, -12.478], [1.303, 6.374, -12.461], [3.786, 6.392, -12.452], [1.306, 2.111, -12.411], [3.799, 2.09, -12.423], [0.04, 4.229, -12.4], [0.054, 8.559, -10.896], [2.537, 4.232, -10.636], [2.543, 1.356, -10.434], [0.046, 5.688, -10.444], [2.52, 7.097, -10.143], [0.057, 2.84, -10.033], [4.327, 7.181, -9.261], [1.587, 5.611, -9.26], [1.556, 0.014, -9.252], [4.174, 1.19, -9.246], [4.225, 4.44, -9.169], [1.868, 2.631, -9.106], [4.948, 8.545, -7.957], [2.424, 1.66, -7.421], [4.928, 5.509, -7.421], [3.338, 0.045, -6.895], [0.719, 7.202, -6.842], [0.72, 1.256, -6.765], [0.95, 4.175, -6.742], [3.244, 5.72, -6.75], [3.357, 2.997, -6.693], [-0.004, 2.87, -5.803], [2.475, 7.196, -5.936], [5.0, -0.008, -5.181], [2.495, 4.341, -5.52], [1.764, 8.505, -4.539], [4.226, 1.53, -4.473], [1.526, 2.851, -4.518], [4.196, 4.198, -4.476], [1.722, 5.9, -4.538], [4.007, 7.213, -4.504], [2.492, 1.439, -3.657], [0.0, 5.755, -3.657], [0.0, 2.878, -3.064], [2.492, 7.194, -3.064], [0.757, 4.445, -2.24], [3.249, 2.75, -2.24], [0.979, 1.439, -2.24], [3.249, 0.128, -2.24], [0.757, 7.066, -2.24], [3.471, 5.755, -2.24], [2.492, 4.316, -1.417], [0.0, 0.0, -1.417], [2.492, 1.439, -0.823], [0.0, 5.755, -0.823], [4.228, 1.311, 0.0], [1.736, 3.006, 0.0], [4.005, 4.316, 0.0], [1.736, 5.627, 0.0], [4.228, 7.322, 0.0], [1.513, 8.633, 0.0], [0.0, 2.878, 0.823], [2.492, 7.194, 0.823], [2.492, 4.316, 1.417], [4.984, 8.633, 1.417], [3.249, 5.884, 2.24], [0.757, 4.188, 2.24], [3.471, 2.878, 2.24], [0.757, 1.567, 2.24], [3.249, 8.505, 2.24], [0.979, 7.194, 2.24], [0.0, 5.755, 3.064], [2.492, 1.439, 3.064], [0.0, 2.878, 3.657], [2.492, 7.194, 3.657], [1.733, 2.765, 4.534], [4.247, 4.428, 4.563], [1.515, 5.75, 4.522], [4.214, 7.043, 4.518], [1.729, 0.133, 4.499], [4.012, 1.45, 4.506], [2.499, 4.334, 5.324], [4.972, 8.615, 5.271], [0.01, 5.76, 5.925], [2.487, 1.428, 5.862], [0.84, 7.3, 6.715], [3.505, 0.042, 6.706], [0.781, 1.348, 6.768], [3.251, 5.582, 6.82], [3.197, 2.973, 6.81], [0.984, 4.309, 6.855], [4.928, 2.867, 7.469], [2.569, 7.225, 7.598], [0.088, 0.019, 8.072], [2.485, 4.215, 8.214], [4.079, 7.268, 8.81], [1.722, 8.409, 8.94], [4.309, 4.145, 9.025], [4.33, 1.557, 9.083], [1.774, 5.675, 9.264], [1.729, 2.758, 9.318], [4.908, 5.898, 9.718], [2.642, 1.11, 9.741], [0.115, 2.968, 10.306], [2.69, 6.169, 10.881], [2.924, 0.512, 11.534], [3.095, 3.37, 11.844], [0.588, 4.351, 11.76], [0.323, 1.856, 11.794], [0.494, 7.912, 11.815], [4.816, 6.157, 12.458], [2.105, 1.902, 12.794], [2.125, 7.646, 12.797], [4.59, 3.264, 13.088], [4.542, 0.406, 13.238], [2.17, 4.707, 13.323], [3.392, 6.846, 14.845], [0.896, 6.88, 14.916], [2.115, 0.331, 14.944], [4.646, 4.758, 14.957], [0.859, 2.541, 15.051], [3.351, 2.544, 15.057], [2.137, 4.718, 16.366], [4.608, 0.363, 16.346], [2.122, 1.812, 16.928], [4.615, 6.143, 16.884], [4.619, 3.265, 17.393], [2.126, 7.573, 17.356], [0.881, 1.096, 18.857], [3.375, 5.423, 18.845], [2.126, 3.26, 18.871], [4.62, 7.576, 18.834], [3.372, 1.096, 18.859], [0.884, 5.421, 18.847], [4.62, 3.252, 20.335], [2.129, 7.584, 20.316], [4.623, 0.38, 20.812], [2.129, 4.697, 20.792], [2.128, 1.81, 21.379], [4.62, 6.146, 21.308]]}, "structure_relaxed_in_r2scan": {"lattice_angstrom": [[4.984, 0.0, 0.0], [0.0, 8.633, 0.0], [-0.329, -2.378, 35.034]], "species": ["Cr", "Cr", "Cr", "Cr", "Cr", "Cr", "Nb", "Nb", "Cr", "Cr", "Nb", "Nb", "O", "O", "O", "O", "O", "O", "Ga", "Ga", "Ga", "O", "O", "O", "O", "O", "O", "Ga", "Ga", "Ga", "Ga", "O", "O", "O", "O", "O", "O", "Ga", "Ga", "Ga", "Ga", "O", "O", "O", "O", "O", "O", "Ga", "Ga", "Ga", "Ga", "O", "O", "O", "O", "O", "O", "Ga", "Ga", "Ga", "Ga", "O", "O", "O", "O", "O", "O", "Ga", "Ga", "Ga", "Ga", "O", "O", "O", "O", "O", "O", "Ga", "Ga", "Ga", "Ga", "O", "O", "O", "O", "O", "O", "Ga", "Ga", "Ga", "Ga", "O", "O", "O", "O", "O", "O", "Ga", "Ga", "Ga", "Ga", "O", "O", "O", "O", "O", "Nb", "Nb", "Cr", "Cr", "Nb", "Nb", "Cr", "Cr", "Cr", "Cr", "Cr", "Cr", "Nb", "Nb", "Cr", "Cr", "Nb", "Nb", "Cr", "Cr", "Cr", "Cr", "Cr", "Cr", "Nb", "Nb", "Cr", "Cr", "Nb", "Nb"], "cartesian_positions_angstrom": [[2.478, 8.545, -12.424], [1.28, 6.359, -12.412], [3.763, 6.396, -12.397], [1.279, 2.107, -12.352], [3.75, 2.06, -12.377], [-0.023, 4.212, -12.362], [0.007, 8.571, -10.851], [2.467, 4.252, -10.546], [2.512, 1.432, -10.402], [-0.05, 5.732, -10.421], [2.448, 7.114, -10.136], [-0.017, 2.865, -10.05], [4.262, 7.23, -9.21], [1.501, 5.642, -9.181], [1.502, 0.047, -9.215], [4.121, 1.223, -9.178], [4.171, 4.45, -9.106], [1.798, 2.674, -9.049], [4.939, 8.568, -7.938], [2.423, 1.668, -7.451], [4.949, 5.516, -7.494], [3.352, 0.063, -6.825], [0.711, 7.228, -6.796], [0.729, 1.269, -6.728], [0.936, 4.217, -6.679], [3.286, 5.726, -6.703], [3.339, 2.978, -6.64], [-0.0, 2.874, -5.795], [2.474, 7.196, -5.931], [4.994, -0.011, -5.203], [2.504, 4.35, -5.522], [1.751, 8.503, -4.503], [4.236, 1.525, -4.438], [1.519, 2.86, -4.481], [4.191, 4.192, -4.438], [1.731, 5.902, -4.505], [4.009, 7.223, -4.462], [2.492, 1.439, -3.657], [0.0, 5.755, -3.657], [0.0, 2.878, -3.064], [2.492, 7.194, -3.064], [0.757, 4.445, -2.24], [3.249, 2.75, -2.24], [0.979, 1.439, -2.24], [3.249, 0.128, -2.24], [0.757, 7.066, -2.24], [3.471, 5.755, -2.24], [2.492, 4.316, -1.417], [0.0, 0.0, -1.417], [2.492, 1.439, -0.823], [0.0, 5.755, -0.823], [4.228, 1.311, 0.0], [1.736, 3.006, 0.0], [4.005, 4.316, 0.0], [1.736, 5.627, 0.0], [4.228, 7.322, 0.0], [1.513, 8.633, 0.0], [0.0, 2.878, 0.823], [2.492, 7.194, 0.823], [2.492, 4.316, 1.417], [4.984, 8.633, 1.417], [3.249, 5.884, 2.24], [0.757, 4.188, 2.24], [3.471, 2.878, 2.24], [0.757, 1.567, 2.24], [3.249, 8.505, 2.24], [0.979, 7.194, 2.24], [0.0, 5.755, 3.064], [2.492, 1.439, 3.064], [0.0, 2.878, 3.657], [2.492, 7.194, 3.657], [1.736, 2.761, 4.506], [4.237, 4.43, 4.518], [1.509, 5.744, 4.485], [4.217, 7.05, 4.481], [1.721, 0.136, 4.476], [4.005, 1.443, 4.476], [2.496, 4.334, 5.319], [4.966, 8.614, 5.28], [-0.002, 5.752, 5.916], [2.478, 1.429, 5.871], [0.812, 7.299, 6.678], [3.478, 0.026, 6.678], [0.748, 1.346, 6.73], [3.242, 5.588, 6.744], [3.217, 2.972, 6.777], [0.976, 4.295, 6.796], [4.949, 2.867, 7.533], [2.521, 7.2, 7.604], [0.026, 0.038, 8.073], [2.476, 4.2, 8.176], [4.044, 7.262, 8.775], [1.682, 8.449, 8.881], [4.277, 4.174, 8.969], [4.245, 1.574, 9.055], [1.804, 5.73, 9.088], [1.587, 2.776, 9.207], [4.94, 5.921, 9.675], [2.543, 1.159, 9.732], [-0.052, 3.001, 10.359], [2.624, 6.226, 10.815], [2.938, 0.519, 11.467], [3.29, 3.31, 11.648], [0.707, 4.374, 11.688], [0.456, 1.872, 11.774], [0.415, 7.998, 11.73], [4.92, 6.185, 12.343], [2.243, 1.933, 12.774], [2.107, 7.664, 12.7], [4.748, 3.305, 13.028], [4.654, 0.449, 13.203], [2.304, 4.686, 13.258], [3.425, 6.882, 14.732], [0.953, 6.892, 14.832], [2.193, 0.32, 14.892], [4.736, 4.789, 14.858], [0.916, 2.553, 14.995], [3.412, 2.586, 15.007], [2.201, 4.749, 16.284], [4.657, 0.37, 16.272], [2.18, 1.836, 16.86], [4.672, 6.164, 16.792], [4.674, 3.272, 17.304], [2.178, 7.594, 17.275], [0.937, 1.116, 18.785], [3.438, 5.447, 18.752], [2.184, 3.279, 18.797], [4.682, 7.602, 18.752], [3.432, 1.116, 18.781], [0.944, 5.44, 18.758], [4.68, 3.272, 20.268], [2.192, 7.602, 20.244], [4.676, 0.399, 20.734], [2.192, 4.714, 20.701], [2.182, 1.834, 21.305], [4.685, 6.173, 21.229]]}}], "notes_on_the_results": {"notes": ["in cells 1 and 2 the two interfaces together hold much more O than the semiconductor's formula gives, as the search could add and remove atoms; a real contact with less O to draw on could have another barrier", "at electron barriers under 0.27 eV the Fermi level is inside r²SCAN's own conduction band, whose electrons may hold the barrier up", "a negative interface energy may mean that the two crystals gain by reacting, or may come from where a free chemical potential was put in its range. The barrier is that of the arrangements found, and another search could give a different one", "the search could add or remove atoms at the chemical potentials given, as if from a reservoir, and the interface energy includes what that gained; had the two crystals been their only source, with pure elements left over, the same cells would give 0.66 J/m², or less if those elements reacted in turn"]}, "run_times": ["structure search with the learned potential PET-MAD, 2 runs (136 to 137 atoms): 616 to 969 s each on 16 vCPUs (AMD EPYC, Intel Xeon).", "r²SCAN relaxation in our DFT code, 2 runs (136 to 137 atoms): 455 to 517 s each on 16 vCPUs (Intel Xeon).", "r²SCAN single point in our DFT code (137 atoms): 1,007 s on 16 vCPUs (Intel Xeon).", "r²SCAN single point in our DFT code (136 atoms): 186 s on 16 vCPUs (AMD EPYC)."]}